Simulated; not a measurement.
{"material": "amorphous Nb₀.₆Hf₀.₄O₁.₆₇N₀.₄₂ on InGaAs₂", "family": "amorphous insulators on silicon, germanium and other cubic channels", "design": {"channel": "InGaAs2", "host": "Nb", "guest": "Hf", "share": 0.4, "nitrogen": 0.2}, "what": "one periodic stack of amorphous Nb₀.₆Hf₀.₄O₁.₆₇N₀.₄₂ and InGaAs₂(001), with two interfaces", "formula": "Ga24Hf18In24Nb27As40N21O84", "method": "A stack is periodic, with two abrupt interfaces on InGaAs₂(001), and has no native oxide, interlayer, hydrogen or fixed charge. Both of the channel's faces end in Ga and In. The insulator has just enough extra anions to take the electrons of the faces' cut bonds. The channel is an unstrained, ordered cell of eight atoms, and not a random alloy. The insulator was melted and quenched between the faces by the learned potential PET-MAD, with every mass set to 25 u, under restraints that keep the channel whole, its back bonds free of anions, the anions apart and the film unpolarised. Then r²SCAN relaxed it for up to about eight steps at one k-point, with the channel's inner planes held, and lined up the two sides by the potentials at their atoms. The insulator's edges are medians over 6 cells of the glass alone, which PET-MAD quenched and r²SCAN relaxed. They are from PBE0 with 1/ε∞ of exact exchange, in one snapshot of PET-MAD's zero-point and 300 K vibrations. The channel's edges are HSE06's at r²SCAN's lattice, with the valence edge raised as spin–orbit coupling raises r²SCAN's. The code is our DFT code, but for the channel's lattice and spin–orbit shift and the glass's ε∞, which are VASP's.", "check_against_measurements": {"summary": "This method failed its check, against internal photoemission from one group on 12 channels and photoemission from seven groups on silicon. Between channels, a change in the insulator's conduction edge over the channel's valence edge was 0.68 eV off (root mean square), where 0.5 was allowed and predicting no change gives 0.70. A change of insulator was 0.69 eV off for electrons, against 0.64, and 0.87 for holes, against 0.92. Without silica, both were about twice as far off as predicting no change. Against internal photoemission, the conduction edges of insulators other than silica lay 0.5 eV too low on silicon, on average, and 0.5 eV too high on germanium. Barriers for holes were 0.7 eV too high on average, and Al₂O₃'s and HfO₂'s on silicon 0.9 to 2.3 eV too high. Nine of the alloy channels weren't compared, SiGe among them. The channel's gap, which the barrier for electrons subtracts, is unchecked, as are the density, the permittivity and the bonds.", "properties": {}}, "caveats": ["The potential feels no long-range field, and it sets where the ions near the interface end up, and so the interface's dipole. Melting eight pairs again in r²SCAN moved their mean barriers by up to 0.7 eV, and the standard errors leave that out.", "A stack has a gap if r²SCAN gives it over 0.3 eV at its one k-point. The others are averaged in, and the mean is unsound if they are the majority.", "By our own rule, a cell is partly crystallised if its cations' strongest Bragg peak is over half a perfect crystal's. Glassy ones have 0.15 to 0.4 of it, and some lie between.", "The hybrid's gaps of these glasses can miss those of real films by about 2 eV either way. Silica's is 9.9 eV against a measured 8.9 (Afanas'ev and Stesmans, 2000)."], "this_stack": {"electron_barrier_ev": 1.489, "hole_barrier_ev": 1.88, "r2scan_gap_at_one_k_point_ev": 1.325}, "mean_of_all_stacks": {"electron_barrier_ev": 1.334, "hole_barrier_ev": 2.033, "percent_with_a_gap": 100.0}, "partly_crystallised": false, "strongest_bragg_peak_of_the_cations": 0.281, "mean_atom_of_the_channel_faces": {"bonds_to_insulator_anions": 2.25, "bonds_to_insulator_cations": 0.125, "bonds_along_the_face": 0.0, "share_with_under_four_bonds": 0.062}, "largest_force_left_ev_angstrom": 0.217, "quench_ps": 13.8, "structure_from_learned_potential": {"lattice_angstrom": [[11.782, 0.0, 0.0], [0.0, 11.782, 0.0], [0.0, 0.0, 32.379]], "sites_fractional": [["Ga", 0.0468, 0.9984, 0.4538], ["In", 0.251, 0.2643, 0.4393], ["Ga", 0.9755, 0.4998, 0.4531], ["In", 0.2156, 0.6763, 0.475], ["Ga", 0.5162, 0.029, 0.4477], ["In", 0.7575, 0.238, 0.4603], ["Ga", 0.5404, 0.5164, 0.4505], ["In", 0.7291, 0.721, 0.4635], ["As", 0.0976, 0.3853, 0.4047], ["As", 0.3869, 0.1302, 0.4024], ["As", 0.1316, 0.8461, 0.4136], ["As", 0.3798, 0.6187, 0.4181], ["As", 0.6258, 0.3641, 0.4102], ["As", 0.8932, 0.1133, 0.4146], ["As", 0.6119, 0.8675, 0.4135], ["As", 0.8768, 0.6368, 0.4088], ["Ga", 0.9938, 0.2441, 0.3639], ["In", 0.243, 0.9892, 0.3645], ["Ga", 0.0005, 0.7554, 0.3643], ["In", 0.2528, 0.5034, 0.3643], ["Ga", 0.5053, 0.2558, 0.3613], ["In", 0.7489, 0.9942, 0.3668], ["Ga", 0.4958, 0.7516, 0.3661], ["In", 0.7521, 0.5011, 0.364], ["As", 0.1151, 0.125, 0.3184], ["As", 0.385, 0.375, 0.3184], ["As", 0.1151, 0.625, 0.3184], ["As", 0.385, 0.875, 0.3184], ["As", 0.6151, 0.125, 0.3184], ["As", 0.885, 0.375, 0.3184], ["As", 0.6151, 0.625, 0.3184], ["As", 0.885, 0.875, 0.3184], ["Ga", 0.0, 0.0, 0.2729], ["In", 0.25, 0.25, 0.2729], ["Ga", 0.0, 0.5, 0.2729], ["In", 0.25, 0.75, 0.2729], ["Ga", 0.5, 0.0, 0.2729], ["In", 0.75, 0.25, 0.2729], ["Ga", 0.5, 0.5, 0.2729], ["In", 0.75, 0.75, 0.2729], ["As", 0.1151, 0.375, 0.2274], ["As", 0.385, 0.125, 0.2274], ["As", 0.1151, 0.875, 0.2274], ["As", 0.385, 0.625, 0.2274], ["As", 0.6151, 0.375, 0.2274], ["As", 0.885, 0.125, 0.2274], ["As", 0.6151, 0.875, 0.2274], ["As", 0.885, 0.625, 0.2274], ["Ga", 0.0, 0.25, 0.1819], ["In", 0.25, 0.0, 0.1819], ["Ga", 0.0, 0.75, 0.1819], ["In", 0.25, 0.5, 0.1819], ["Ga", 0.5, 0.25, 0.1819], ["In", 0.75, 0.0, 0.1819], ["Ga", 0.5, 0.75, 0.1819], ["In", 0.75, 0.5, 0.1819], ["As", 0.1151, 0.125, 0.1364], ["As", 0.385, 0.375, 0.1364], ["As", 0.1151, 0.625, 0.1364], ["As", 0.385, 0.875, 0.1364], ["As", 0.6151, 0.125, 0.1364], ["As", 0.885, 0.375, 0.1364], ["As", 0.6151, 0.625, 0.1364], ["As", 0.885, 0.875, 0.1364], ["Ga", 0.9956, 0.0023, 0.0887], ["In", 0.2425, 0.255, 0.0907], ["Ga", 0.0046, 0.5037, 0.0895], ["In", 0.2492, 0.7502, 0.0873], ["Ga", 0.5008, 0.9968, 0.0903], ["In", 0.7594, 0.242, 0.0931], ["Ga", 0.4949, 0.5061, 0.0935], ["In", 0.7466, 0.76, 0.0891], ["As", 0.1239, 0.383, 0.0398], ["As", 0.3769, 0.1214, 0.0475], ["As", 0.1069, 0.8765, 0.0422], ["As", 0.3951, 0.6218, 0.0407], ["As", 0.6173, 0.3757, 0.0566], ["As", 0.8835, 0.1361, 0.0389], ["As", 0.6249, 0.8986, 0.0388], ["As", 0.8869, 0.6324, 0.0477], ["Ga", 0.9739, 0.2926, 0.9956], ["In", 0.2384, 0.0082, 0.999], ["Ga", 0.0012, 0.7403, 0.9963], ["In", 0.307, 0.4547, 0.994], ["Ga", 0.5076, 0.2481, 0.0142], ["In", 0.7244, 0.0636, 0.9865], ["Ga", 0.5479, 0.7317, 0.0026], ["In", 0.7436, 0.4993, 0.0112], ["O", 0.4463, 0.3524, 0.9764], ["O", 0.5996, 0.6237, 0.8654], ["O", 0.0459, 0.9499, 0.5105], ["Nb", 0.7436, 0.9517, 0.6813], ["Nb", 0.7199, 0.92, 0.805], ["N", 0.1103, 0.7216, 0.7311], ["Hf", 0.5251, 0.192, 0.8373], ["Hf", 0.347, 0.2324, 0.6782], ["N", 0.7122, 0.1891, 0.6052], ["Hf", 0.547, 0.8707, 0.6205], ["O", 0.7467, 0.3799, 0.6626], ["Nb", 0.2212, 0.4369, 0.5463], ["O", 0.5763, 0.9206, 0.6904], ["O", 0.0694, 0.0032, 0.6156], ["Hf", 0.4059, 0.8959, 0.8288], ["Nb", 0.2381, 0.7046, 0.6973], ["N", 0.496, 0.9917, 0.5745], ["O", 0.4464, 0.2484, 0.8919], ["Nb", 0.9692, 0.6272, 0.542], ["N", 0.9791, 0.2647, 0.9377], ["O", 0.3885, 0.7126, 0.8511], ["O", 0.8219, 0.568, 0.8992], ["N", 0.0588, 0.3641, 0.7792], ["Hf", 0.5628, 0.331, 0.9287], ["N", 0.2306, 0.8362, 0.8096], ["O", 0.6142, 0.1257, 0.4756], ["N", 0.5441, 0.2164, 0.7746], ["O", 0.2781, 0.5246, 0.8562], ["Nb", 0.5455, 0.683, 0.5389], ["Nb", 0.175, 0.9356, 0.7681], ["Nb", 0.3718, 0.7954, 0.9311], ["O", 0.5382, 0.3766, 0.8317], ["O", 0.8141, 0.9625, 0.8515], ["O", 0.5189, 0.7398, 0.9433], ["Hf", 0.3135, 0.3615, 0.8774], ["Nb", 0.1943, 0.255, 0.7811], ["O", 0.1353, 0.54, 0.5967], ["O", 0.1737, 0.1163, 0.5596], ["O", 0.8659, 0.4058, 0.979], ["N", 0.708, 0.0133, 0.7563], ["O", 0.8082, 0.2753, 0.7724], ["O", 0.9064, 0.4934, 0.5632], ["Nb", 0.1193, 0.2082, 0.5179], ["O", 0.3406, 0.8757, 0.9777], ["Nb", 0.4226, 0.9359, 0.7105], ["Hf", 0.8131, 0.1302, 0.8791], ["O", 0.7614, 0.2732, 0.5249], ["N", 0.0792, 0.6136, 0.8065], ["O", 0.683, 0.1303, 0.8368], ["N", 0.3051, 0.603, 0.6422], ["N", 0.4173, 0.7463, 0.5832], ["O", 0.3729, 0.7662, 0.7152], ["O", 0.9027, 0.2856, 0.857], ["O", 0.6154, 0.4418, 0.7373], ["O", 0.9076, 0.7994, 0.5687], ["N", 0.2218, 0.3375, 0.4992], ["O", 0.8541, 0.4153, 0.4741], ["Hf", 0.7692, 0.4594, 0.5265], ["Nb", 0.461, 0.5655, 0.8498], ["O", 0.4569, 0.4651, 0.8996], ["Hf", 0.0652, 0.5458, 0.7451], ["Nb", 0.0437, 0.9083, 0.5646], ["Hf", 0.6725, 0.6292, 0.9209], ["O", 0.1797, 0.0897, 0.7878], ["O", 0.4304, 0.0581, 0.8368], ["Nb", 0.8511, 0.8773, 0.9092], ["O", 0.1132, 0.3225, 0.5693], ["Hf", 0.9315, 0.774, 0.7428], ["O", 0.0799, 0.6205, 0.975], ["N", 0.4884, 0.7826, 0.5023], ["O", 0.6745, 0.4588, 0.9401], ["O", 0.3422, 0.3866, 0.5761], ["O", 0.7704, 0.8578, 0.5023], ["Nb", 0.5534, 0.0968, 0.5371], ["Nb", 0.7974, 0.228, 0.6498], ["O", 0.4364, 0.024, 0.4989], ["O", 0.4878, 0.5394, 0.573], ["N", 0.6273, 0.5689, 0.4953], ["O", 0.7278, 0.7916, 0.9179], ["N", 0.3193, 0.3199, 0.8078], ["N", 0.1082, 0.6906, 0.8806], ["Nb", 0.7669, 0.8844, 0.5578], ["O", 0.5772, 0.8682, 0.8206], ["Nb", 0.9614, 0.617, 0.8575], ["Hf", 0.8522, 0.3969, 0.9168], ["O", 0.2528, 0.8194, 0.5061], ["O", 0.0889, 0.7404, 0.5598], ["Nb", 0.8336, 0.1633, 0.5643], ["O", 0.0217, 0.914, 0.7651], ["Hf", 0.1092, 0.1904, 0.612], ["O", 0.6042, 0.1975, 0.9724], ["O", 0.5066, 0.2467, 0.5508], ["O", 0.0108, 0.4874, 0.895], ["Nb", 0.2039, 0.678, 0.8357], ["Nb", 0.6835, 0.1739, 0.7553], ["Hf", 0.47, 0.387, 0.7751], ["O", 0.3944, 0.9421, 0.7665], ["O", 0.8493, 0.8393, 0.6954], ["N", 0.0635, 0.5753, 0.4962], ["O", 0.6691, 0.6436, 0.9854], ["O", 0.2334, 0.2535, 0.7267], ["O", 0.8356, 0.6349, 0.512], ["O", 0.5479, 0.7212, 0.654], ["O", 0.2878, 0.664, 0.9343], ["O", 0.9149, 0.6078, 0.7394], ["O", 0.726, 0.2724, 0.9047], ["Nb", 0.1676, 0.481, 0.6518], ["Nb", 0.5136, 0.3722, 0.5884], ["O", 0.4789, 0.2814, 0.6371], ["O", 0.1783, 0.2549, 0.8742], ["Nb", 0.9122, 0.3571, 0.8054], ["O", 0.4361, 0.3488, 0.7119], ["O", 0.7104, 0.0457, 0.5435], ["O", 0.9008, 0.759, 0.8635], ["O", 0.2392, 0.4218, 0.9338], ["Hf", 0.381, 0.8853, 0.5344], ["N", 0.717, 0.9306, 0.6258], ["O", 0.2267, 0.8887, 0.5813], ["O", 0.826, 0.0898, 0.6824], ["O", 0.2373, 0.1199, 0.6463], ["O", 0.659, 0.4135, 0.5728], ["O", 0.8769, 0.5037, 0.8197], ["O", 0.2032, 0.327, 0.6465], ["O", 0.4129, 0.0932, 0.7015], ["O", 0.0357, 0.4852, 0.6793], ["O", 0.2225, 0.537, 0.7097], ["O", 0.1676, 0.0932, 0.95], ["Hf", 0.1464, 0.5663, 0.9248], ["O", 0.9856, 0.0763, 0.8809], ["O", 0.175, 0.7749, 0.6465], ["O", 0.9652, 0.2018, 0.5226], ["O", 0.2285, 0.9358, 0.7085], ["O", 0.4458, 0.5497, 0.7925], ["N", 0.7914, 0.0234, 0.9289], ["O", 0.1426, 0.125, 0.4669], ["Hf", 0.2196, 0.9478, 0.643], ["Hf", 0.2386, 0.7031, 0.5883], ["Nb", 0.4602, 0.6192, 0.6265], ["O", 0.387, 0.9142, 0.6482], ["O", 0.272, 0.5899, 0.5364], ["O", 0.3544, 0.901, 0.8898], ["O", 0.9001, 0.0082, 0.5673], ["O", 0.8026, 0.8011, 0.7832], ["N", 0.6496, 0.7744, 0.571], ["Nb", 0.5963, 0.3781, 0.6876], ["N", 0.9319, 0.2162, 0.6136], ["Nb", 0.0834, 0.1698, 0.9105], ["O", 0.6523, 0.2185, 0.6988], ["O", 0.5399, 0.4811, 0.6449], ["O", 0.9445, 0.8256, 0.9521]]}, "structure_after_r2scan": {"lattice_angstrom": [[11.782, 0.0, 0.0], [0.0, 11.782, 0.0], [0.0, 0.0, 32.379]], "sites_fractional": [["Ga", 0.0408, 0.0012, 0.4538], ["In", 0.2438, 0.2638, 0.4412], ["Ga", 0.9687, 0.5075, 0.4525], ["In", 0.2083, 0.6793, 0.4725], ["Ga", 0.5121, 0.0316, 0.4461], ["In", 0.7579, 0.2435, 0.4615], ["Ga", 0.5377, 0.5198, 0.4499], ["In", 0.7244, 0.7308, 0.4633], ["As", 0.0945, 0.3875, 0.4056], ["As", 0.3827, 0.1356, 0.4022], ["As", 0.1292, 0.8494, 0.4138], ["As", 0.3772, 0.6223, 0.4175], ["As", 0.6231, 0.3651, 0.4108], ["As", 0.8908, 0.1168, 0.4148], ["As", 0.6074, 0.8697, 0.4125], ["As", 0.8709, 0.6434, 0.4081], ["Ga", 0.9937, 0.2449, 0.364], ["In", 0.2435, 0.9901, 0.3646], ["Ga", 0.0004, 0.7542, 0.364], ["In", 0.2517, 0.5023, 0.3646], ["Ga", 0.505, 0.2568, 0.3612], ["In", 0.749, 0.9948, 0.3671], ["Ga", 0.4949, 0.7509, 0.3654], ["In", 0.7511, 0.5009, 0.3645], ["As", 0.1151, 0.125, 0.3184], ["As", 0.385, 0.375, 0.3184], ["As", 0.1151, 0.625, 0.3184], ["As", 0.385, 0.875, 0.3184], ["As", 0.6151, 0.125, 0.3184], ["As", 0.885, 0.375, 0.3184], ["As", 0.6151, 0.625, 0.3184], ["As", 0.885, 0.875, 0.3184], ["Ga", 0.0, 0.0, 0.2729], ["In", 0.25, 0.25, 0.2729], ["Ga", 0.0, 0.5, 0.2729], ["In", 0.25, 0.75, 0.2729], ["Ga", 0.5, 0.0, 0.2729], ["In", 0.75, 0.25, 0.2729], ["Ga", 0.5, 0.5, 0.2729], ["In", 0.75, 0.75, 0.2729], ["As", 0.1151, 0.375, 0.2274], ["As", 0.385, 0.125, 0.2274], ["As", 0.1151, 0.875, 0.2274], ["As", 0.385, 0.625, 0.2274], ["As", 0.6151, 0.375, 0.2274], ["As", 0.885, 0.125, 0.2274], ["As", 0.6151, 0.875, 0.2274], ["As", 0.885, 0.625, 0.2274], ["Ga", 0.0, 0.25, 0.1819], ["In", 0.25, 0.0, 0.1819], ["Ga", 0.0, 0.75, 0.1819], ["In", 0.25, 0.5, 0.1819], ["Ga", 0.5, 0.25, 0.1819], ["In", 0.75, 0.0, 0.1819], ["Ga", 0.5, 0.75, 0.1819], ["In", 0.75, 0.5, 0.1819], ["As", 0.1151, 0.125, 0.1364], ["As", 0.385, 0.375, 0.1364], ["As", 0.1151, 0.625, 0.1364], ["As", 0.385, 0.875, 0.1364], ["As", 0.6151, 0.125, 0.1364], ["As", 0.885, 0.375, 0.1364], ["As", 0.6151, 0.625, 0.1364], ["As", 0.885, 0.875, 0.1364], ["Ga", 0.9984, 0.9982, 0.0886], ["In", 0.2428, 0.2535, 0.0893], ["Ga", 0.0088, 0.4987, 0.0885], ["In", 0.2531, 0.7453, 0.0878], ["Ga", 0.5024, 0.9941, 0.0908], ["In", 0.7653, 0.236, 0.0931], ["Ga", 0.4989, 0.5023, 0.0936], ["In", 0.7531, 0.7536, 0.0886], ["As", 0.1326, 0.3879, 0.0384], ["As", 0.3755, 0.1106, 0.0475], ["As", 0.106, 0.8639, 0.0437], ["As", 0.4013, 0.6187, 0.0417], ["As", 0.6202, 0.3689, 0.0578], ["As", 0.8904, 0.1286, 0.0393], ["As", 0.626, 0.8902, 0.0402], ["As", 0.8903, 0.6242, 0.0454], ["Ga", 0.9846, 0.2867, 0.997], ["In", 0.2453, 0.9828, 0.0001], ["Ga", 0.0126, 0.7257, 0.9934], ["In", 0.324, 0.462, 0.9896], ["Ga", 0.5088, 0.2392, 0.017], ["In", 0.7271, 0.0468, 0.9895], ["Ga", 0.5511, 0.7257, 0.0017], ["In", 0.7455, 0.4863, 0.0098], ["O", 0.4537, 0.3422, 0.9779], ["O", 0.5882, 0.6163, 0.8728], ["O", 0.0424, 0.9431, 0.5087], ["Nb", 0.7395, 0.958, 0.6776], ["Nb", 0.6998, 0.9218, 0.8092], ["N", 0.1055, 0.7362, 0.7284], ["Hf", 0.498, 0.1569, 0.8354], ["Hf", 0.3445, 0.229, 0.6809], ["N", 0.7072, 0.2033, 0.6068], ["Hf", 0.5464, 0.8747, 0.6179], ["O", 0.7401, 0.3903, 0.6661], ["Nb", 0.223, 0.4319, 0.5491], ["O", 0.5784, 0.9224, 0.6865], ["O", 0.0617, 0.0012, 0.6208], ["Hf", 0.3963, 0.8619, 0.83], ["Nb", 0.2422, 0.7128, 0.6921], ["N", 0.494, 0.9954, 0.5716], ["O", 0.4623, 0.2246, 0.8918], ["Nb", 0.9617, 0.641, 0.5406], ["N", 0.9844, 0.2446, 0.9404], ["O", 0.3835, 0.69, 0.8584], ["O", 0.8273, 0.5424, 0.8954], ["N", 0.0753, 0.2888, 0.7933], ["Hf", 0.5732, 0.3105, 0.9316], ["N", 0.2387, 0.7934, 0.8037], ["O", 0.6107, 0.1276, 0.4745], ["N", 0.5554, 0.2329, 0.7813], ["O", 0.274, 0.4846, 0.8657], ["Nb", 0.5424, 0.6898, 0.5373], ["Nb", 0.1633, 0.8886, 0.766], ["Nb", 0.3689, 0.7641, 0.9281], ["O", 0.5493, 0.4334, 0.8254], ["O", 0.8142, 0.9453, 0.8516], ["O", 0.5198, 0.744, 0.9445], ["Hf", 0.3118, 0.3234, 0.8834], ["Nb", 0.2141, 0.2065, 0.7876], ["O", 0.1367, 0.5339, 0.5949], ["O", 0.1391, 0.1002, 0.5606], ["O", 0.8744, 0.3955, 0.9793], ["N", 0.6873, 0.0171, 0.7603], ["O", 0.8198, 0.2503, 0.7718], ["O", 0.9033, 0.5047, 0.5614], ["Nb", 0.1073, 0.2087, 0.5194], ["O", 0.3182, 0.8405, 0.9735], ["Nb", 0.4255, 0.9295, 0.7101], ["Hf", 0.8008, 0.1064, 0.8816], ["O", 0.754, 0.2841, 0.5257], ["N", 0.0892, 0.5777, 0.8016], ["O", 0.6575, 0.091, 0.8451], ["N", 0.3012, 0.606, 0.6402], ["N", 0.4177, 0.7535, 0.5817], ["O", 0.3856, 0.7528, 0.7068], ["O", 0.899, 0.252, 0.8617], ["O", 0.5961, 0.4583, 0.7384], ["O", 0.9014, 0.8153, 0.5655], ["N", 0.2153, 0.3345, 0.5015], ["O", 0.8479, 0.4229, 0.474], ["Hf", 0.7641, 0.4704, 0.5261], ["Nb", 0.4602, 0.5355, 0.8559], ["O", 0.4599, 0.4333, 0.9022], ["Hf", 0.0586, 0.5714, 0.7387], ["Nb", 0.0416, 0.9215, 0.5647], ["Hf", 0.6874, 0.6154, 0.9203], ["O", 0.1933, 0.0433, 0.7834], ["O", 0.4013, 0.0308, 0.8315], ["Nb", 0.8681, 0.8692, 0.9082], ["O", 0.1176, 0.3106, 0.5725], ["Hf", 0.9082, 0.7853, 0.7455], ["O", 0.087, 0.6082, 0.9699], ["N", 0.484, 0.7883, 0.5001], ["O", 0.6826, 0.4422, 0.9414], ["O", 0.3459, 0.3857, 0.5783], ["O", 0.7671, 0.8759, 0.4984], ["Nb", 0.547, 0.1034, 0.5344], ["Nb", 0.7919, 0.2405, 0.6515], ["O", 0.4284, 0.0276, 0.4966], ["O", 0.4863, 0.5446, 0.5732], ["N", 0.6222, 0.5745, 0.4945], ["O", 0.7529, 0.7693, 0.9169], ["N", 0.3441, 0.28, 0.8165], ["N", 0.1269, 0.6535, 0.8755], ["Nb", 0.7631, 0.8982, 0.5545], ["O", 0.5685, 0.8527, 0.8273], ["Nb", 0.9739, 0.5906, 0.8556], ["Hf", 0.859, 0.3756, 0.9173], ["O", 0.25, 0.7915, 0.5174], ["O", 0.0769, 0.7471, 0.5649], ["Nb", 0.8258, 0.1767, 0.5659], ["O", 0.0096, 0.8945, 0.7768], ["Hf", 0.1002, 0.1849, 0.6151], ["O", 0.6079, 0.183, 0.9766], ["O", 0.5056, 0.2512, 0.5512], ["O", 0.0162, 0.4615, 0.8954], ["Nb", 0.2209, 0.6288, 0.8291], ["Nb", 0.68, 0.1763, 0.754], ["Hf", 0.4533, 0.3902, 0.7771], ["O", 0.4208, 0.9062, 0.7647], ["O", 0.8467, 0.8508, 0.6946], ["N", 0.052, 0.5937, 0.494], ["O", 0.6676, 0.6313, 0.9843], ["O", 0.2447, 0.2371, 0.7334], ["O", 0.8239, 0.6471, 0.5121], ["O", 0.5589, 0.7236, 0.6487], ["O", 0.3093, 0.6141, 0.9392], ["O", 0.9031, 0.6212, 0.7411], ["O", 0.7273, 0.2515, 0.9078], ["Nb", 0.1677, 0.484, 0.6513], ["Nb", 0.5141, 0.3749, 0.5906], ["O", 0.4758, 0.2834, 0.6391], ["O", 0.1839, 0.2109, 0.877], ["Nb", 0.9254, 0.3168, 0.8091], ["O", 0.4281, 0.3505, 0.714], ["O", 0.7059, 0.0604, 0.5435], ["O", 0.919, 0.733, 0.8609], ["O", 0.2376, 0.3843, 0.9385], ["Hf", 0.3801, 0.8898, 0.5338], ["N", 0.7184, 0.938, 0.6221], ["O", 0.2244, 0.9003, 0.5799], ["O", 0.8125, 0.1012, 0.6846], ["O", 0.236, 0.1199, 0.6471], ["O", 0.6572, 0.4224, 0.5734], ["O", 0.8993, 0.4684, 0.8179], ["O", 0.201, 0.3283, 0.6514], ["O", 0.4092, 0.0874, 0.7047], ["O", 0.0322, 0.4949, 0.6775], ["O", 0.2197, 0.5486, 0.7075], ["O", 0.1642, 0.0698, 0.9539], ["Hf", 0.1573, 0.5348, 0.9223], ["O", 0.976, 0.0367, 0.8892], ["O", 0.1777, 0.7764, 0.6419], ["O", 0.9549, 0.2172, 0.5199], ["O", 0.2369, 0.9107, 0.7067], ["O", 0.3714, 0.5338, 0.7995], ["N", 0.7852, 0.9995, 0.9314], ["O", 0.1372, 0.1255, 0.4686], ["Hf", 0.222, 0.9476, 0.6417], ["Hf", 0.2371, 0.7065, 0.5811], ["Nb", 0.4575, 0.6256, 0.6254], ["O", 0.3897, 0.917, 0.6457], ["O", 0.27, 0.5798, 0.5345], ["O", 0.3494, 0.8811, 0.89], ["O", 0.9, 0.0246, 0.5659], ["O", 0.7774, 0.8048, 0.7832], ["N", 0.6483, 0.7844, 0.5664], ["Nb", 0.5869, 0.3876, 0.6899], ["N", 0.9257, 0.2255, 0.6151], ["Nb", 0.0791, 0.1384, 0.9139], ["O", 0.6386, 0.2276, 0.6989], ["O", 0.5309, 0.4848, 0.6454], ["O", 0.9639, 0.8199, 0.9505]]}, "definitions": "The barrier for holes is the channel's valence edge less the insulator's, and that for electrons is the insulator's conduction edge less the channel's. By our own rule, the glass's valence edge passes over one filled level for every 20 anions, which in oxides usually puts it 0.2 to 0.7 eV under the highest, and with nitrogen can put it further. Its conduction edge passes over up to as many empty levels that are spread over fewer than ten atoms.", "run_times": ["r²SCAN and HSE06 on the channel's crystal in our DFT code (8 atoms): 279 s on 16 vCPUs (AMD EPYC).", "melt, quench and vibrations of the glass with PET-MAD, 6 runs (102 atoms): 808 to 2,005 s each on 4 vCPUs (AMD EPYC, Intel Xeon).", "r²SCAN relaxation of the glass in our DFT code, 6 runs (102 atoms): 357 to 1,742 s each on 16 vCPUs (Intel Xeon).", "levels of the glass in our DFT code, once with HSE06 and twice with dielectric-dependent PBE0, 6 runs (102 atoms): 383 to 773 s each on 16 vCPUs (Intel Xeon).", "melt and quench of the insulator on the channel with PET-MAD, 10 runs (238 atoms): 601 to 1,536 s each on 16 vCPUs (AMD EPYC, Intel Xeon).", "r²SCAN relaxation of the stack in our DFT code, 10 runs (238 atoms): 359 to 952 s each on 16 vCPUs (Intel Xeon)."]}